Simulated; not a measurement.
{"formula": "CsNaTl2Cl4", "space_group": "Imma", "property": "Bader charges", "method": {"name": "r²SCAN+rVV10, with Bader's analysis of the density", "program": "our DFT code", "known_error": "In our tests on over 100 crystals, our DFT code's and VASP's mean charges of an element differed by 0.01 e in the median, and by about 0.3 e at most, in perchlorates, where our DFT code's match a calculation with all the electrons."}, "notes": ["A Bader charge is not an oxidation state: in a salt it's usually smaller, and in an alloy it also counts how the atoms share the space.", "Our own script averages the atoms' charges, and gives any maximum of the density on a bond between two like atoms of a non-metal or metalloid to those atoms.", "The values leave out spin–orbit coupling.", "The remaining notes are on the crystal's structure and ground state.", "Without spin–orbit coupling, the gap in r²SCAN+rVV10 of a halide of Tl or Pb is typically about 10% too narrow.", "With spin–orbit coupling a gap in r²SCAN+rVV10 is usually too narrow, so it needn't be nearer the real one than the gap without."], "structure": {"cell": {"a": 9.04, "b": 8.959, "c": 12.765}, "sites": [["Cs", "4c", 0.25, 0.25, 0.25], ["Na", "4a", 0, 0, 0], ["Tl", "4b", 0, 0, 0.5], ["Tl", "4d", 0.25, 0.25, 0.75], ["Cl", "8h", 0, 0.0144, 0.7737], ["Cl", "8i", 0.2334, 0.25, 0.9936]], "relaxed_in": "r²SCAN+rVV10", "starting_structure": "a calculated one from the Alexandria database"}, "values": {"mean_charges_e": {"Cs": 0.83, "Na": 0.9, "Tl": 0.73, "Cl": -0.8}, "mean_basin_volumes_Å3": {"Cs": 35.9, "Na": 10.9, "Tl": 33.4, "Cl": 36.2}}, "ground_state": {"method": "r²SCAN+rVV10", "program": "our DFT code", "energy_above_hull_meV_per_atom": 94, "magnetic_order": "none"}, "run_times": {"this_property": ["Our DFT code, r²SCAN+rVV10 single point with Bader charges (16 atoms, 72 k-points): 49 s on 4 vCPUs (Intel Xeon)."]}}